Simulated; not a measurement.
{"formula": "KNa2Cl3", "space_group": "P-3m1", "property": "refractive index and optical absorption", "method": {"name": "r²SCAN by independent particles, moved to HSE06's gap, without excitons, local fields, phonons or spin–orbit coupling", "program": "dft", "known_error": "In our tests on 54 crystals with direct gaps over 1.2 eV, it missed the refractive index measured below the gap by 3% on average, while Abbe numbers were about a quarter too high, and absorption near the edge was often only half the measured."}, "notes": ["The onsets rest on HSE06's gap, which is too narrow in such halides, and leave out excitons, which lower a real edge and so take back part of that error. In our tests on five, that gap lay from 1.5 eV under the measured edge of absorption to 0.3 above it.", "The remaining notes are on the crystal's structure and ground state.", "The gap of a halide in r²SCAN is typically 25 to 35% too narrow, by our tests."], "values": {"refractive_index_at_long_wavelengths": 1.57, "electronic_permittivity": 2.46, "refractive_index_at_589_nm": 1.59, "birefringence_at_long_wavelengths": 0.003, "birefringence_at_589_nm": 0.003, "abbe_number": 49, "onset_of_direct_absorption_at_1_per_μm_eV": 6.46, "onset_above_band_gap_eV": 0.03, "onset_of_direct_absorption_at_10_per_μm_eV": 7.14, "direct_absorption_at_589_nm_per_μm": 0, "efficiency_of_an_ideal_solar_cell_0.5_μm_thick_by_direct_absorption_percent": 0.0}, "measured": ["Measured on Na2KCl3 (phase not stated): refractive index 1.523 (at 589 nm)."], "structure": {"cell": {"a": 4.107, "c": 10.201}, "sites": [["K", "1a", 0, 0, 0], ["Na", "2d", "1/3", "2/3", 0.3457], ["Cl", "1b", 0, 0, 0.5], ["Cl", "2d", "1/3", "2/3", 0.8077]], "relaxed_in": "r²SCAN", "starting_structure": "a calculated one from the Open Quantum Materials Database"}, "ground_state": {"method": "r²SCAN", "program": "dft", "energy_above_hull_meV_per_atom": 17, "magnetic_order": "none"}, "notes_on_the_results": {"notes": ["Every transition is moved up by 0.63 eV, which makes the least direct gap 6.43 eV, as in HSE06. That is also its band gap.", "The transition across r²SCAN's least direct gap, at Γ, is allowed: its Kane energy 2|p|²/m is 2.79 eV, as a mean over polarisations (0.00 across c and 8.4 along c). Another strong transition lies only 0.03 eV higher, and isn't counted.", "The polarisations' onsets lie close together: their spread, from where one reaches 1 per μm to where all do, is 0.03 eV.", "Up to 13 eV, the mean ε₂, smoothed by 0.1 eV, has peaks of 3.9 at 9.1 eV, 3.2 at 10.3 eV, 4.2 at 11.6 eV and 4.1 at 12.4 eV."]}, "run_times": {"this_property": ["HSE06 single point with band energies (6 atoms, 50 k-points, bands at 4 k-points): 11 s on 16 vCPUs (Intel Xeon).", "r²SCAN single point with independent-particle optics (6 atoms, 144 k-points, 54 bands, k·p interpolation between the k-points): 29 s on 4 vCPUs (Intel Xeon).", "r²SCAN single point with independent-particle optics (6 atoms, 144 k-points, 1 k-point for the optics, 18 empty bands): 7 s on 4 vCPUs (Intel Xeon).", "Together these used 5.3 vCPU-minutes."]}}